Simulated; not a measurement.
{"formula": "BaAg2SiSe4", "space_group": "I222", "property": "effective masses", "method": {"name": "r²SCAN+rVV10 without spin–orbit coupling or phonons, as the bare bands' conductivity masses, averaged over each edge's carriers at 300 K", "program": "The DFT code and BoltzTraP2 26.3.1"}, "notes": ["A carrier's mass is the harmonic mean over directions.", "The distance to the next band is the least at one k-point, among the states within 0.1 eV of the edge.", "Coordinates of k are in the reciprocal axes of the conventional cell.", "The remaining notes are on the crystal's structure and ground state.", "r²SCAN+rVV10 puts Cu's and Ag's filled d levels too high, so such a compound's gap is typically 0.6 to 1.1 eV too narrow, and can close."], "caution": "Some of these results are doubtful; see the notes after them.", "structure": {"cell": {"a": 7.004, "b": 7.204, "c": 8.172}, "sites": [["Ag", "4i", 0, 0, 0.3116], ["Ba", "2b", 0.5, 0, 0], ["Si", "2d", 0, 0.5, 0], ["Se", "8k", 0.1869, 0.3115, 0.8436]], "relaxed_in": "r²SCAN+rVV10", "starting_structure": "a calculated one, made by putting other elements into a structure from the Materials Project or the Crystallography Open Database and relaxing it with the learned potential PET-OMat"}, "values": {"electron_mass_mₑ": 0.23, "electron_masses_by_direction_mₑ": {"along a": 0.16, "along b": 0.24, "along c": 0.38}, "electron_density_of_states_mass_mₑ": 0.24, "effective_density_of_conduction_states_at_300_K_per_cm3": 2.9e+18, "conduction_bottom_at": "Γ", "distance_to_the_next_conduction_band_eV": 1.47, "hole_mass_mₑ": 0.38, "hole_masses_by_direction_mₑ": {"along a": 0.31, "along b": 0.34, "along c": 0.56}, "hole_density_of_states_mass_mₑ": 0.38, "effective_density_of_valence_states_at_300_K_per_cm3": 5.8e+18, "valence_top_at": "zone-boundary point k = (0, 0, 1)", "distance_to_the_next_valence_band_eV": 1.53}, "ground_state": {"method": "r²SCAN+rVV10", "program": "dft", "energy_above_hull_meV_per_atom": 0, "magnetic_order": "none"}, "notes_on_the_results": {"notes": ["The gap of these bands, 0.72 eV, is well under HSE06's with spin–orbit coupling, 1.22, so a light band's mass is probably too light."], "on_the_method": {"known_error": "These bands' gap is far from HSE06's, which our tests don't cover, and a light band's mass can then be off by a factor of two or more."}}, "run_times": {"this_property": ["r²SCAN+rVV10 single point with band energies (8 atoms, 108 k-points, bands at 51 k-points): 23 s on 4 vCPUs (AMD EPYC).", "r²SCAN+rVV10 single point with band energies, 5 runs (8 atoms, 108 k-points): from 16 s (bands at 320 k-points) to 34 s (bands at 190 k-points) on 16 vCPUs (AMD EPYC), summing to 1.8 min.", "BoltzTraP2, band interpolation and Boltzmann transport (8 atoms, 2 bands, 457 irreducible k-points): 13 s on 4 vCPUs (Intel Xeon).", "Together these used 31 vCPU-minutes."]}}